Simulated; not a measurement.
{"formula": "Ag8Au3", "space_group": "C2/m", "property": "relaxed structure and formation energy", "method": {"name": "r²SCAN", "program": "dft", "known_error": "On alloys and other crystals with few anions or none in our tests, it missed measured formation enthalpies by 0.05 eV per atom and volumes by 1.5% on average. Its competing phases and elements may have used any of our builds. Put on one zero, their energies agreed within 0.13 meV per atom in nine of ten, but about one magnetic run in fifty ended in another state."}, "notes": ["A learned potential took the relaxation's first steps, and DFT finished it. No distortion of lower symmetry was looked for, except any that an order of spins or orbitals brings, so the crystal may be unstable against one.", "The values with spin–orbit coupling rest on a further run, with no atom moved. All the others leave it out.", "The hull is built from a list of measured and predicted phases of these elements, in the same method. Most of those were relaxed by a learned potential and then loosely by DFT, which in a few left the potential's cell as it was.", "In our tests the cohesive energies of 22 transition metals missed by 0.4 eV per atom on average, and a compound carries its elements' errors in proportion.", "The states at the Fermi level are averaged over about 0.1 eV.", "A label such as Ag1 counts that element's sites, in the structure's order.", "The formation energy is relative to fcc Ag and fcc Au.", "Our list of phases has no other structure of this formula, so none was compared."], "values": {"formation_energy_eV_per_atom": -0.06, "energy_above_hull_meV_per_atom": 1, "cohesive_energy_eV_per_atom": 3.08, "band_gap_eV": 0.0, "states_at_fermi_level_per_eV_per_atom": 0.26, "unenhanced_sommerfeld_coefficient_mJ_per_K2_per_mol_of_atoms": 0.62, "density_g_per_cm3": 12.66, "volume_Å3_per_atom": 17.34, "magnetic_order": "none", "formation_energy_with_spin_orbit_eV_per_atom": -0.058, "band_gap_with_spin_orbit_eV": 0.0, "states_at_fermi_level_with_spin_orbit_per_eV_per_atom": 0.27, "dimensions_of_bonding": 3, "is_polar": false, "nearest_neighbours_Å": {"Ag–Au": 2.89, "Ag–Ag": 2.9}, "neighbours": {"Ag1": "4 Au (3 at 2.90 and 1 at 2.91 Å) and 8 Ag (3 at 2.90 and 5 at 2.91 Å) [cuboctahedron]", "Ag2": "4 Au (1 at 2.89 and 3 at 2.91 Å) and 8 Ag (3 at 2.90 and 5 at 2.91 Å) [cuboctahedron]", "Ag3": "7 Ag (2 at 2.90 and 5 at 2.91 Å) and 5 Au (1 at 2.90 and 4 at 2.91 Å) [cuboctahedron]", "Ag4": "8 Ag (6 at 2.90 and 2 at 2.91 Å) and 4 Au at 2.91 Å [cuboctahedron]", "Au1": "12 Ag (2 at 2.90 and 10 at 2.91 Å) [cuboctahedron]", "Au2": "11 Ag (1 at 2.89, 3 at 2.90 and 7 at 2.91 Å) and 1 Au at 2.91 Å [cuboctahedron]"}, "lowest_mixture_of_other_formulas": [{"formula": "Ag3Au", "space_group": "Pm-3m", "share_of_atoms": 0.873, "formation_energy_eV_per_atom": -0.059, "structure_is_from": "the Materials Project"}, {"formula": "Ag4Au3", "space_group": "Immm", "share_of_atoms": 0.127, "formation_energy_eV_per_atom": -0.074, "structure_is_from": "Alexandria"}], "energy_above_that_mixture_meV_per_atom": 1}, "structure": {"cell": {"a": 9.186, "b": 4.111, "c": 10.48, "beta": 105.44}, "sites": [["Ag", "4i", 0.1816, 0, 0.2727], ["Ag", "4i", 0.2724, 0, 0.9086], ["Ag", "4i", 0.3638, 0, 0.5455], ["Ag", "4i", 0.4544, 0, 0.1815], ["Au", "2a", 0, 0, 0], ["Au", "4i", 0.0916, 0, 0.6366]], "relaxed_in": "r²SCAN", "before_relaxation": {"source": "a calculated one from the Alexandria database", "space_group": "C2/m", "cell": {"a": 9.312, "b": 4.192, "c": 10.433, "beta": 104.37}, "sites": [["Ag", "4i", 0.182, 0, 0.2725], ["Ag", "4i", 0.2726, 0, 0.9088], ["Ag", "4i", 0.3643, 0, 0.5457], ["Ag", "4i", 0.4546, 0, 0.1816], ["Au", "2a", 0, 0, 0], ["Au", "4i", 0.0913, 0, 0.6363]]}}, "notes_on_the_results": {"notes": ["The relaxed crystal is itself among the listed phases, one from Alexandria.", "No lower state came from starting with parallel spins."]}, "run_times": {"relaxation_and_ground_state": ["The learned potential PET-MAD, first guess at the structure, which DFT may not use (11 atoms): 12 s on 4 vCPUs (AMD EPYC).", "r²SCAN single point, 5 runs (11 atoms): from 9 s (180 k-points, light settings) to 41 s (540 k-points) on 4 vCPUs, summing to 99 s.", "r²SCAN relaxation (11 atoms, 200 k-points, 6 steps): 1.8 min on 4 vCPUs (AMD EPYC 7R32).", "r²SCAN relaxation (11 atoms, 540 k-points, 5 steps): 29 s on 16 vCPUs (AMD EPYC).", "r²SCAN single point with band energies (11 atoms, 288 k-points, bands at 318 k-points): 40 s on 4 vCPUs (Intel Xeon 6975P-C).", "r²SCAN single point with density of states (11 atoms, 120 k-points, 960-point k-mesh for the density of states): 25 s on 4 vCPUs (AMD EPYC 9R45).", "r²SCAN+SOC single point with density of states (11 atoms, 120 k-points, 960-point k-mesh for the density of states): 64 s on 16 vCPUs (AMD EPYC).", "Together these used 44 vCPU-minutes."]}}